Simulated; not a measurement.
{"formula": "Pd4Au4Bi", "space_group": "I4/mmm", "property": "Bader charges", "method": {"name": "r²SCAN, with Bader's analysis of the density", "program": "our DFT code", "known_error": "In our tests on over 100 crystals, our DFT code's and VASP's mean charges of an element differed by 0.01 e in the median, and by about 0.3 e at most, in perchlorates, where our DFT code's match a calculation with all the electrons."}, "notes": ["A Bader charge is not an oxidation state: in a salt it's usually smaller, and in an alloy it also counts how the atoms share the space.", "Our own script averages the atoms' charges, and gives any maximum of the density on a bond between two like atoms of a non-metal or metalloid to those atoms.", "Electrons between the atoms, as in an electride, count as an atom's unless the density has a maximum there.", "The values leave out spin–orbit coupling."], "values": {"mean_charges_e": {"Pd": -0.06, "Au": -0.14, "Bi": 0.79}, "mean_basin_volumes_Å3": {"Pd": 16.1, "Au": 17.9, "Bi": 18.4}}, "structure": {"cell": {"a": 8.763, "c": 4.023}, "sites": [["Pd", "8h", 0.3313, 0.3313, 0], ["Au", "8i", 0.3357, 0, 0], ["Bi", "2a", 0, 0, 0]], "relaxed_in": "r²SCAN", "starting_structure": "a calculated one from the Alexandria database"}, "ground_state": {"method": "r²SCAN", "program": "our DFT code", "energy_above_hull_meV_per_atom": 40, "magnetic_order": "none"}, "run_times": {"this_property": ["Our DFT code, r²SCAN single point with Bader charges (9 atoms, 648 k-points): 25 s on 4 vCPUs (AMD EPYC)."]}}